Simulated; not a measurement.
{"formula": "Rh2Zn2Al7", "space_group": "C2/m", "property": "orbital make-up of the electronic states", "method": {"name": "r²SCAN, with Löwdin's projections of the states", "program": "our DFT code", "known_error": "In our tests on 61 crystals, our DFT code and VASP agreed within 0.05 eV on a centre and 1 point on a share nine times in ten, but another choice of orbitals often changes a share by 10 to 60% of itself, and typically moves a centre by 0.1 eV, or by 0.3 for an early metal's d and 0.7 for a metal's p."}, "notes": ["Our DFT code projects the states on free atoms' orbitals, made orthogonal by Löwdin's method, and our own script averages over energy, so counts and shares are approximate.", "A shell's centre is the mean energy of the middle 80% of its filled states, over all its element's atoms, and its marks are the means around their 10% and 90% points. Its count includes its share of the bonds, so a formally empty shell has one too.", "In our tests against measurement (in arXiv:1505.05245 and arXiv:2007.11150), r²SCAN put the d states of Zn and Cd 1.6 to 3.2 eV too high.", "Energies are from the Fermi level, and states are counted down to −12 eV, or −17 for Zn 3d and Al 3p. A shell may have gaps between its marks, so its centre is a mean and needn't be a level. Weight in a distant band can pull a mark far out, and the centre too.", "Densities of states are of both spins, and are converged to about 5%, except beside narrow peaks and in dips. Those at the Fermi level are averaged over about 0.1 eV, so beside a steep edge they take in its tail.", "The rest of the states lies in shells that aren't named, such as most elements' outer s, or in no orbital, as between the atoms. Most metals' empty p shells aren't projected on, so their neighbours' counts and shares take in part of that weight."], "values": {"filled_shells": {"Rh 4d": {"electrons_per_atom": 8.6, "centre_eV": -3.7, "lower_mark_eV": -5.7, "upper_mark_eV": -1.8}, "Zn 3d": {"electrons_per_atom": 9.9, "centre_eV": -8.16, "lower_mark_eV": -8.5, "upper_mark_eV": -7.7}, "Al 3p": {"electrons_per_atom": 2.3, "centre_eV": -4.57, "lower_mark_eV": -8.9, "upper_mark_eV": -1.1}}, "states_at_the_fermi_level_per_eV_per_atom": 0.22, "mean_states_per_eV_per_atom_in_ranges_from_the_fermi_level": {"−1.5 to 0 eV": 0.28, "−0.3 to 0 eV": 0.23, "0 to 0.3 eV": 0.22, "0 to 1.5 eV": 0.31}, "shares_at_the_fermi_level_percent": {"Al 3p": 49, "Rh 4d": 17, "Zn 3d": 1, "the rest": 33}, "states_at_the_fermi_level_per_eV_per_atom_of_its_element": {"Rh 4d": 0.21, "Zn 3d": 0.009, "Al 3p": 0.17}}, "structure": {"cell": {"a": 6.355, "b": 7.548, "c": 7.021, "beta": 104.11}, "sites": [["Rh", "4i", 0.3841, 0, 0.6654], ["Zn", "4g", 0, 0.3106, 0], ["Al", "2c", 0, 0, 0.5], ["Al", "4i", 0.1331, 0, 0.8904], ["Al", "8j", 0.2187, 0.3153, 0.6785]], "relaxed_in": "r²SCAN", "starting_structure": "a calculated one from the Alexandria database"}, "ground_state": {"method": "r²SCAN", "program": "our DFT code", "energy_above_hull_meV_per_atom": 57, "magnetic_order": "none"}, "notes_on_the_results": {"notes": ["Within 1.5 eV of the Fermi level the density of states, per eV and atom and averaged over about 0.1 eV, is highest (0.42) at +1.35 eV. Within 1.5 eV of the Fermi level it is lowest (0.21) at +0.10 eV."]}, "run_times": {"this_property": ["Our DFT code, r²SCAN single point with density of states (11 atoms, 320 k-points, 1,960-point k-mesh for the density of states): 21 s on 16 vCPUs (AMD EPYC)."]}}